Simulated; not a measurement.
{"formula": "AgSn3Te4", "space_group": "I4/mmm", "property": "Mössbauer parameters", "of": {"nucleus": "119Sn"}, "method": {"name": "r²SCAN+rVV10", "program": "dft", "known_error": "In our tests its isomer shifts missed 27 measured ones by 0.12 mm/s on average, and its splittings were typically a quarter off, and too large for tin(II)."}, "notes": ["The parameters are for atoms at rest. Velocities are for the γ ray of 23.87 keV. The splitting has the sign of eQVzz, for the excited level's tabulated quadrupole moment Q of −132 mb (Stone, IAEA, INDC(NDS)-0833, 2021). A site's number counts its element's sites in the structure's order.", "The isomer shift is against CaSnO₃ or SnO₂, from the density at the nucleus by a straight line that is fitted to the measured shifts of 27 sites. How well it ranks similar crystals hasn't been tested.", "Spin–orbit coupling is left out, which can move the gradients at and beside Sn and Te. In our tests it moved some heavy elements' by next to nothing, and Bi's in Bi₂Se₃ by over half."], "values": {"sites": {"Sn1": {"isomer_shift_mm_per_s": 3.16, "quadrupole_splitting_mm_per_s": -0.06, "Vzz_1e21_V_per_m2": 0.67, "asymmetry": 0, "Vzz_axis": "along c (towards a neighbouring Te)"}, "Sn2": {"isomer_shift_mm_per_s": 3.2, "quadrupole_splitting_mm_per_s": 0.12, "Vzz_1e21_V_per_m2": -1.48, "asymmetry": 0, "Vzz_axis": "along c (towards a neighbouring Te)"}}, "mean_isomer_shift_mm_per_s": 3.19}, "structure": {"cell": {"a": 6.176, "c": 12.343}, "sites": [["Ag", "2a", 0, 0, 0], ["Sn", "2b", 0, 0, 0.5], ["Sn", "4d", 0, 0.5, 0.25], ["Te", "4c", 0, 0.5, 0], ["Te", "4e", 0, 0, 0.2457]], "relaxed_in": "r²SCAN+rVV10", "starting_structure": "a calculated one from the Alexandria database"}, "ground_state": {"method": "r²SCAN+rVV10", "program": "dft", "energy_above_hull_meV_per_atom": 27, "magnetic_order": "none"}, "notes_on_the_results": {"notes": ["At Sn2, a coarser mesh of k-points changes the quadrupole splitting by 0.02 mm/s.", "By Löwdin's projections, Sn1's valence shell holds 1.79 s and 2.05 p electrons, of which the p orbital along the axis of Vzz holds 0.67 electrons, and the two across it 0.69 each on average; Sn2's valence shell holds 1.79 s and 2.06 p electrons, of which the p orbital along the axis of Vzz holds 0.70 electrons, and the two across it 0.68 each on average. These counts move charge from anions to cations, so they compare only between sites with like neighbours, and to about 0.03 electron. In our tests an imbalance of under 0.2 electron followed the gradient poorly. In a few test crystals an s electron was worth about +3.6 mm/s of shift, and a p electron −0.4.", "The remaining notes are on the crystal's structure and ground state.", "Another structure of this formula, one from Alexandria in space group P2/c, lies 9 meV per atom below the crystal."]}, "run_times": {"this_property": ["r²SCAN+rVV10 single point with electric field gradients, 2 runs (8 atoms): 12 s (2,025 k-points) and 15 s (864 k-points) on 16 vCPUs.", "r²SCAN+rVV10 single point (8 atoms, 392 k-points): 30 s on 4 vCPUs (Intel Xeon).", "Together these used 9.2 vCPU-minutes."]}}